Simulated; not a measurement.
{"formula": "BaSe3", "space_group": "Pc", "property": "spin–orbit splittings at the band edges", "method": {"name": "r²SCAN with spin–orbit coupling", "program": "dft", "known_error": "In our tests on 11 semiconductors with no atom heavier than tellurium, r²SCAN's split-off energies were typically 5% under the measured ones (in Carrier and Wei, arXiv:cond-mat/0403409), while its gaps are usually too narrow, and its spin splittings have had only one test against measurement (Sakano et al., arXiv:1205.3005)."}, "notes": ["The bands, and so the gap, were made self-consistent with spin–orbit coupling, with no atom moved.", "Coordinates of k are in the reciprocal axes of the conventional cell."], "caution": "The crystal's structure or ground state is in some doubt; see the notes after the results.", "structure": {"cell": {"a": 5.429, "b": 7.577, "c": 7.882, "beta": 128.78}, "sites": [["Ba", "2a", 0, 0.2363, 0], ["Se", "2a", 0.0096, 0.2179, 0.5301], ["Se", "2a", 0.3996, 0.1053, 0.5078], ["Se", "2a", 0.6975, 0.4028, 0.2192]], "relaxed_in": "r²SCAN+rVV10", "starting_structure": "a calculated one from the Alexandria database"}, "values": {"r²SCAN_gap_without_the_coupling_eV": 0.94, "r²SCAN_gap_with_the_coupling_eV": 0.93, "valence_top_at": "zone-boundary point k = (0.5, 0, 0)", "conduction_bottom_at": "near k = (0.5, 0.33, 0)", "valence_spin_splitting_meV": 0, "valence_spin_splitting_coefficient_α_eV_Å": 0.06, "conduction_spin_splitting_meV": 5, "conduction_spin_splitting_coefficient_α_eV_Å": 0.26}, "measured": ["Measured on BaSe3 (P-421m): band gap 1.6 eV (powder, optical absorption edge)."], "ground_state": {"method": "r²SCAN+rVV10", "program": "dft", "energy_above_hull_meV_per_atom": 60, "magnetic_order": "none"}, "notes_on_the_results": {"notes": ["Without the coupling, neither edge is a threefold level that lies clear of the other bands, so no split-off energy is given.", "Spins at the valence edge: the band's two branches lie within 1 meV of each other. Near the zone-boundary point k = (0.5, 0, 0) they part by 2αk, with a linear coefficient α of 0.06 eV Å roughly along [2 0 1], under 0.05 along [0 1 0], and next to nothing at right angles to both. The spins mix Rashba's pattern with Dresselhaus's. Their component along any one axis makes up at most 62% of their squared length, with each direction of k weighted by its splitting squared. Rashba's pattern makes up 39% of the spins' squared length, with the same weights.", "Spins at the conduction edge: the band's two branches lie 4.7 meV apart. The edge lies 0.138 Å⁻¹ from the zone-boundary point k = (0.5, 0.5, 0), where time reversal makes them meet, and under 1 meV lower than the band there. Near that point they part by 2αk, with a linear coefficient α of 0.26 eV Å roughly along [3 0 1] and next to nothing across it. The edge was found in a direction in which α is under 0.05 eV Å. The spins keep mostly to one axis, along [0 1 0]. Their component along it makes up 100% of their squared length, with each direction of k weighted by its splitting squared. Rashba's pattern makes up 45% of the spins' squared length, with the same weights.", "The remaining notes are on the crystal's structure and ground state.", "The crystal lies 60 meV per atom above another structure of this formula, a measured one (COD 7221478) in space group P-42_1m.", "At its size, the gap in r²SCAN+rVV10 is typically 20 to 40% too narrow, by our tests, and can be under half the real one."]}, "run_times": {"this_property": ["r²SCAN single point, 2 runs (8 atoms): 6 s (36 k-points) and 18 s (160 k-points) on 4 vCPUs (AMD EPYC).", "r²SCAN single point with band energies, 3 runs (8 atoms, 36 k-points): from 11 s (bands at 24 k-points) to 25 s (bands at 97 k-points) on 4 vCPUs (AMD EPYC), summing to 51 s.", "r²SCAN+SOC single point with band energies (8 atoms, 36 k-points, with a search for the band edges over many further k-points): 35 s on 16 vCPUs (AMD EPYC).", "Together these used 14 vCPU-minutes."]}}